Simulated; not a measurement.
{"material": "amorphous SiO₂/largely crystalline HfO₂ with an oxide layer of 75% Ce and 25% Al", "family": "dipole layers between amorphous silica and largely crystalline hafnia", "design": {"dopant": "Al", "codopant": "Ce", "share": 75}, "added_cations_1e14_per_cm2": {"Al": 1.81, "Ce": 5.44}, "method": "Learned potentials made this structure. NEP89 quenched the two films, and PET-MAD relaxed them, and then, with every mass set to 25 u, melted the middle of the stack at 5000 K, held it at 3200 K for 4.5 ps, cooled it to 1400 K in 9 ps and then to 100 K, and relaxed it. r²SCAN at 500 eV (PAW, Γ point, dipole correction) then relaxed it for up to 12 steps, towards 0.12 eV/Å. Atoms tagged 0 stayed where the potentials put them, and those tagged 2 moved as one body. The undoped stacks' and crystalline oxides' values were calculated beforehand in the DFT code, with the same PAW files. A threshold shift is the vacuum step of a blank, which is the same stack with a layer of HfO₂, less this stack's.", "check_against_measurements": "This method missed its check: for six elements, differences between mean shifts were 0.32 V off, where 0.25 was allowed and predicting no change gives 0.44. That supports a large change's direction, and not its size. The other quantities are unchecked. Measured with Al alone, in other stacks: +40 mV for each 10¹⁴/cm² (Suarez-Segovia et al., IEEE Electron Device Letters), and +0.12 V for 0.56 nm of its oxide (Zheng et al., IEEE Transactions on Electron Devices, 2022). No measured shift was compared for Ce.", "limits": "There is no silicon channel, gate metal or fixed charge, and the layer was put at the interface by hand. The potentials have no explicit long-range electrostatics. PET-MAD's energies favour large dipoles more than r²SCAN's do, so it probably exaggerates differences between layers. The slab's free faces can set its gap. The melt's height is fixed by an assumed volume for each oxide, which the added thickness mostly repeats.", "note": "This is one small glass. Its step scatters from glass to glass by 0.6 to 1.2 V, depending on the layer, so only the mean of many is a prediction. A state's shares are as the DFT code divides it among the atoms, and another division would give other shares.", "zero_of_the_shifts": "The blank only adds HfO₂ to HfO₂, which should shift nothing, yet its vacuum step lies 0.26 ± 0.05 V from that of the stack with no layer, for an unknown cause. So the zero of these shifts is unsure by about that much, and those from the blank were mostly more negative than the measured ones.", "threshold_shift_of_all_cells_V": {"mean": -0.369, "standard_error": 0.062, "cells": 121, "mean_from_the_stack_with_no_layer": -0.102}, "left_out_of_the_mean_because": "the gap was under 0.2 eV", "r2SCAN": {"vacuum_step_hafnia_less_silica_eV": 0.497, "slab_gap_eV": 0.059, "highest_filled_state_shares": {"O": 0.96, "Si": 0.0, "Hf": 0.04, "Ce": 0.0, "Al": 0.0}, "lowest_empty_state_shares": {"O": 0.04, "Si": 0.0, "Hf": 0.0, "Ce": 0.96, "Al": 0.0}, "threshold_shift_V": -1.99, "largest_force_left_eV_per_angstrom": 0.069, "dopants": {"Al": {"effective_coordination_number": 3.96, "oxygen_bond_angstrom": 1.778, "share_of_its_oxygens_on_Si": 0.29, "share_of_its_oxygens_on_Hf": 0.57}, "Ce": {"effective_coordination_number": 4.97, "oxygen_bond_angstrom": 2.247, "share_of_its_oxygens_on_Si": 0.31, "share_of_its_oxygens_on_Hf": 0.65}}, "Si_O_Si_bridges": 43, "oxygens_on_one_Si": 10, "O_O_bonds": 0}, "structure_from_the_learned_potentials": {"cell_angstrom": [10.5, 10.5, 29.0], "elements": "O Si Si O O Si Si O O Si O O Si O O O O O Si O O O O O O O O O Si O O Si O O O Si Si O O O Si O O O Si O O Si O O Si Si Si O Si O O O O Si O O Si Si Si O Si Si O O O O Hf Hf O Hf Hf O O O Hf Hf O O O O O O O O O O Hf O O O Hf Hf Hf O O O O O O Hf O Hf O O O O O O O O O Hf Hf Hf O O O Hf O O O Hf O O Hf Hf Hf O O Hf O O Hf O O Hf O Hf O O O O O O O O Ce Ce O Al Ce O O Ce Ce O Al O O O Ce", "tags": "10001011111010010011000010101010111011110000100001011100011010100010011012111211221212221212222112122111222112121122222121111112121121222211112211111111111111111111111", "positions_angstrom": [[10.408, 0.286, 9.779], [2.773, 7.508, 5.938], [5.548, 6.995, 6.742], [3.584, 1.217, 7.683], [4.735, 2.235, 9.73], [3.217, 6.475, 8.448], [10.428, 4.562, 10.285], [4.621, 1.088, 13.645], [2.386, 1.054, 9.999], [5.804, 7.708, 12.276], [8.366, 2.424, 9.079], [2.497, 7.604, 7.537], [5.71, 10.5, 13.257], [8.548, 8.969, 5.78], [0.393, 4.509, 6.516], [9.595, 8.188, 11.696], [6.854, 7.806, 7.254], [10.115, 5.268, 8.879], [3.798, 1.033, 9.239], [1.575, 7.625, 12.493], [9.142, 8.653, 8.35], [6.147, 5.694, 5.98], [2.276, 0.732, 5.55], [8.913, 0.657, 7.317], [2.974, 4.897, 12.352], [10.33, 0.14, 5.172], [0.766, 1.566, 12.005], [8.212, 4.478, 7.224], [0.9, 1.537, 10.401], [4.796, 1.503, 5.4], [10.185, 10.404, 13.563], [2.027, 4.667, 6.47], [2.882, 6.64, 10.018], [0.71, 3.12, 9.963], [4.594, 10.13, 9.532], [0.05, 9.358, 8.77], [5.392, 3.68, 9.456], [6.042, 0.303, 11.656], [6.342, 8.431, 10.864], [1.373, 1.566, 14.66], [6.69, 4.342, 6.681], [7.545, 0.778, 5.056], [4.416, 7.71, 5.786], [2.776, 3.269, 6.06], [5.996, 9.932, 10.302], [5.593, 3.934, 7.823], [2.401, 5.958, 5.502], [9.656, 5.201, 7.332], [9.346, 6.672, 6.721], [8.317, 1.636, 11.503], [8.824, 0.057, 5.785], [0.199, 1.486, 13.548], [0.52, 7.491, 11.25], [0.775, 8.31, 9.803], [1.202, 10.078, 5.878], [2.55, 5.073, 7.958], [4.798, 6.534, 8.102], [9.098, 4.105, 11.068], [4.458, 4.77, 10.144], [6.364, 1.635, 5.813], [6.688, 3.703, 10.404], [6.475, 1.238, 7.396], [8.086, 2.945, 10.617], [3.366, 1.736, 6.167], [7.773, 1.135, 8.379], [0.888, 9.844, 7.468], [3.648, 5.733, 11.152], [8.456, 7.984, 7.046], [6.737, 3.186, 5.568], [9.469, 2.476, 13.776], [7.299, 10.464, 9.453], [1.851, 8.677, 5.284], [4.398, 0.827, 19.875], [4.56, 2.287, 23.518], [9.856, 10.061, 20.05], [1.17, 9.728, 19.019], [1.252, 6.674, 17.429], [2.809, 1.139, 23.942], [0.163, 8.499, 17.679], [2.22, 4.291, 14.91], [2.807, 10.204, 22.414], [6.312, 10.203, 22.413], [10.055, 4.803, 20.249], [4.56, 3.54, 21.936], [4.484, 6.85, 11.972], [6.312, 8.83, 23.883], [9.81, 8.829, 23.894], [8.071, 8.792, 21.931], [7.761, 0.168, 17.999], [2.808, 6.391, 23.943], [6.213, 4.944, 20.291], [4.56, 0.815, 22.127], [9.807, 4.949, 22.419], [8.059, 6.068, 22.123], [6.311, 1.138, 23.941], [2.784, 4.923, 20.315], [7.953, 9.436, 19.692], [4.559, 7.538, 23.515], [4.51, 4.006, 19.723], [1.052, 8.792, 21.931], [8.062, 3.542, 21.934], [3.059, 2.433, 19.767], [1.529, 4.644, 17.954], [4.534, 4.715, 17.918], [1.059, 0.819, 22.126], [2.806, 4.951, 22.421], [4.558, 6.065, 22.128], [1.211, 3.684, 19.805], [9.506, 0.485, 16.176], [6.311, 3.58, 23.889], [4.271, 0.255, 17.989], [8.062, 0.818, 22.123], [5.238, 7.971, 17.208], [2.491, 8.194, 18.357], [1.058, 3.54, 21.939], [2.805, 8.831, 23.882], [6.31, 6.39, 23.941], [8.062, 2.285, 23.516], [6.31, 4.952, 22.418], [8.796, 6.415, 15.996], [4.561, 8.79, 21.931], [5.5, 2.3, 18.924], [8.068, 4.856, 14.708], [7.651, 10.156, 15.901], [5.659, 10.407, 15.998], [7.372, 2.132, 16.047], [2.73, 10.248, 20.249], [8.061, 7.538, 23.514], [7.152, 5.927, 17.0], [9.805, 3.577, 23.892], [3.706, 9.106, 16.958], [5.495, 1.678, 16.973], [1.056, 7.538, 23.515], [3.031, 6.576, 16.338], [9.806, 6.386, 23.943], [9.81, 10.2, 22.416], [9.809, 1.134, 23.944], [1.057, 6.066, 22.127], [5.135, 6.085, 16.716], [9.764, 5.986, 17.623], [6.196, 10.271, 20.3], [9.051, 1.964, 17.769], [2.809, 3.58, 23.894], [1.059, 2.285, 23.521], [0.507, 6.885, 15.489], [7.919, 7.586, 19.259], [4.03, 2.557, 16.028], [1.671, 0.125, 17.307], [8.081, 3.401, 18.588], [7.257, 10.47, 13.85], [9.85, 3.211, 16.334], [2.589, 8.916, 15.258], [0.538, 9.557, 15.658], [2.468, 6.566, 14.201], [5.276, 8.909, 13.256], [8.576, 3.155, 15.09], [8.131, 5.415, 19.261], [5.889, 3.724, 13.214], [6.888, 6.726, 12.917], [1.644, 2.937, 16.478], [4.012, 3.195, 13.826], [0.35, 2.181, 18.653], [6.536, 5.243, 13.804], [5.054, 5.619, 14.762], [8.455, 8.357, 15.658], [0.485, 5.837, 11.105], [8.72, 10.103, 11.951]]}, "structure_after_r2SCAN": {"cell_angstrom": [10.5, 10.5, 29.0], "elements": "O Si Si O O Si Si O O Si O O Si O O O O O Si O O O O O O O O O Si O O Si O O O Si Si O O O Si O O O Si O O Si O O Si Si Si O Si O O O O Si O O Si Si Si O Si Si O O O O Hf Hf O Hf Hf O O O Hf Hf O O O O O O O O O O Hf O O O Hf Hf Hf O O O O O O Hf O Hf O O O O O O O O O Hf Hf Hf O O O Hf O O O Hf O O Hf Hf Hf O O Hf O O Hf O O Hf O Hf O O O O O O O O Ce Ce O Al Ce O O Ce Ce O Al O O O Ce", "tags": "10001011111010010011000010101010111011110000100001011100011010100010011012111211221212221212222112122111222112121122222121111112121121222211112211111111111111111111111", "positions_angstrom": [[10.402, 0.283, 9.765], [2.773, 7.508, 5.938], [5.548, 6.995, 6.742], [3.584, 1.217, 7.683], [4.667, 2.291, 9.739], [3.217, 6.475, 8.448], [10.43, 4.578, 10.289], [4.571, 1.237, 13.56], [2.362, 1.047, 9.983], [5.79, 7.834, 12.296], [8.379, 2.429, 9.061], [2.497, 7.604, 7.537], [5.68, 10.65, 13.241], [8.548, 8.969, 5.78], [0.393, 4.509, 6.516], [9.593, 8.236, 11.649], [6.854, 7.806, 7.254], [10.115, 5.268, 8.879], [3.777, 1.058, 9.243], [1.571, 7.722, 12.434], [9.142, 8.653, 8.35], [6.147, 5.694, 5.98], [2.276, 0.732, 5.55], [8.913, 0.657, 7.317], [2.992, 4.979, 12.325], [10.33, 0.14, 5.172], [0.8, 1.59, 11.99], [8.212, 4.478, 7.224], [0.883, 1.539, 10.389], [4.796, 1.503, 5.4], [10.085, 10.543, 13.544], [2.027, 4.667, 6.47], [2.888, 6.67, 10.011], [0.692, 3.127, 9.957], [4.594, 10.169, 9.528], [0.05, 9.358, 8.77], [5.384, 3.704, 9.455], [6.037, 0.41, 11.629], [6.357, 8.52, 10.884], [1.33, 1.648, 14.652], [6.69, 4.342, 6.681], [7.545, 0.778, 5.056], [4.416, 7.71, 5.786], [2.776, 3.269, 6.06], [5.988, 10.002, 10.306], [5.593, 3.934, 7.823], [2.401, 5.958, 5.502], [9.656, 5.201, 7.332], [9.346, 6.672, 6.721], [8.37, 1.657, 11.481], [8.824, 0.057, 5.785], [0.184, 1.602, 13.512], [0.515, 7.522, 11.218], [0.787, 8.299, 9.765], [1.202, 10.078, 5.878], [2.55, 5.073, 7.958], [4.798, 6.534, 8.102], [9.081, 4.146, 11.047], [4.509, 4.843, 10.143], [6.364, 1.635, 5.813], [6.689, 3.684, 10.381], [6.475, 1.238, 7.396], [8.099, 2.961, 10.596], [3.366, 1.736, 6.167], [7.773, 1.135, 8.379], [0.888, 9.844, 7.468], [3.689, 5.804, 11.145], [8.456, 7.984, 7.046], [6.737, 3.186, 5.568], [9.52, 2.671, 13.685], [7.304, 10.488, 9.459], [1.851, 8.677, 5.284], [4.361, 1.224, 19.782], [4.509, 2.781, 23.388], [9.794, 10.461, 19.878], [1.143, 9.915, 19.046], [1.256, 6.898, 17.368], [2.758, 1.633, 23.812], [0.164, 8.708, 17.634], [2.215, 4.415, 14.842], [2.756, 10.699, 22.284], [6.261, 10.697, 22.283], [10.037, 5.247, 20.106], [4.508, 4.034, 21.806], [4.508, 6.939, 11.952], [6.261, 9.324, 23.753], [9.759, 9.324, 23.764], [8.019, 9.286, 21.801], [7.644, 0.517, 17.902], [2.756, 6.886, 23.813], [6.16, 5.387, 20.151], [4.509, 1.31, 21.997], [9.756, 5.444, 22.289], [8.008, 6.562, 21.993], [6.259, 1.632, 23.811], [2.719, 5.359, 20.163], [7.883, 9.779, 19.63], [4.508, 8.032, 23.384], [4.46, 4.411, 19.628], [1.0, 9.286, 21.801], [8.011, 4.036, 21.804], [3.0, 2.845, 19.665], [1.526, 4.882, 17.812], [4.493, 5.061, 17.802], [1.007, 1.313, 21.995], [2.755, 5.445, 22.291], [4.507, 6.559, 21.998], [1.184, 4.05, 19.727], [9.493, 0.705, 16.159], [6.26, 4.074, 23.759], [4.311, 0.588, 17.912], [8.01, 1.313, 21.992], [5.19, 8.258, 17.029], [2.512, 8.405, 18.288], [1.007, 4.035, 21.808], [2.754, 9.325, 23.752], [6.258, 6.884, 23.811], [8.01, 2.78, 23.386], [6.258, 5.446, 22.288], [8.809, 6.651, 15.87], [4.509, 9.284, 21.801], [5.445, 2.695, 18.852], [8.132, 5.041, 14.62], [7.645, 10.377, 15.866], [5.661, 10.697, 15.894], [7.408, 2.385, 15.934], [2.686, 10.65, 20.126], [8.01, 8.032, 23.384], [7.146, 6.21, 16.855], [9.754, 4.072, 23.762], [3.686, 9.441, 16.935], [5.585, 1.955, 16.945], [1.005, 8.033, 23.385], [2.995, 6.734, 16.206], [9.755, 6.88, 23.813], [9.758, 10.694, 22.286], [9.758, 1.629, 23.814], [1.006, 6.56, 21.997], [5.144, 6.361, 16.583], [9.753, 6.232, 17.492], [6.15, 10.698, 20.184], [9.05, 2.225, 17.737], [2.758, 4.075, 23.764], [1.007, 2.779, 23.39], [0.502, 7.083, 15.388], [7.851, 7.965, 19.107], [4.108, 2.799, 15.964], [1.667, 0.348, 17.342], [8.058, 3.681, 18.446], [7.242, 10.626, 13.793], [9.902, 3.403, 16.252], [2.561, 9.158, 15.274], [0.544, 9.794, 15.673], [2.392, 6.653, 14.177], [5.246, 9.052, 13.24], [8.636, 3.352, 15.005], [8.093, 5.741, 19.158], [5.954, 3.874, 13.129], [6.913, 6.911, 12.953], [1.64, 3.098, 16.482], [4.07, 3.37, 13.809], [0.363, 2.528, 18.563], [6.58, 5.379, 13.762], [5.067, 5.718, 14.676], [8.479, 8.6, 15.568], [0.476, 5.865, 11.106], [8.667, 10.12, 11.978]]}, "run_times": ["melt and quench of 2 cells with the learned potential PET-MAD, 64 runs (167 atoms): 2,063 to 5,557 s each on 4 vCPUs (AMD EPYC, Intel Xeon).", "r²SCAN relaxation, 128 runs (167 atoms): 404 to 10,695 s each on 16 vCPUs (AMD EPYC, Intel Xeon).", "HSE06 single point, 3 runs (167 atoms): 471 to 1,102 s each on 16 vCPUs (AMD EPYC, Intel Xeon)."]}